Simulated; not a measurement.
{"formula": "CoZn13", "space_group": "C2/m", "property": "surface energy and work function", "of": {"face": "(0 0 1)", "terminations": ["Zn, with Zn at 0.32 Å and 2 Zn at 0.98 Å beneath it as cut", "Zn, with 2 Zn at 0.66 Å beneath it as cut"]}, "method": {"name": "r²SCAN on a slab", "program": "dft", "known_error": "In our r²SCAN tests, work functions were 0.2 eV too low on average and up to 0.7 (37 faces of 16 crystals), and five elements' mean surface energies within 21% of measurement; compounds' are untested."}, "notes": ["The slab has no spin, so any moment that Co would take up at the face is left out.", "The surface stress is rough: in our test on one face of a metal, it went from 0.8 to 1.9 N/m with the mesh and the thickness.", "The cut breaks 60.8 Zn–Zn (2.52 to 3.10 Å) and 2.5 Co–Zn (2.49 Å) bonds per nm², for the two new faces together.", "The slab's two sides differ, so its energy and stress are their means, and any pair of numbers is in the order of the terminations.", "The slab is bare and stoichiometric. A learned potential (PET-OMat) chose its cut and starting positions, from which r²SCAN relaxed it, with its middle held. A reconstruction may have been missed, and no other thickness was tried."], "structure": {"cell": {"a": 10.587, "b": 7.459, "c": 4.985, "beta": 100.81}, "sites": [["Co", "2a", 0, 0, 0], ["Zn", "2c", 0, 0, 0.5], ["Zn", "4i", 0.2219, 0, 0.8695], ["Zn", "4i", 0.3867, 0, 0.5662], ["Zn", "8j", 0.0765, 0.2928, 0.8162], ["Zn", "8j", 0.1766, 0.1798, 0.2995]], "relaxed_in": "r²SCAN", "starting_structure": "a measured one from the Crystallography Open Database", "slab": {"atoms": 42, "thickness_A": 14.7, "surface_cell": {"a": 6.48, "b": 6.48, "gamma": 109.7}}}, "values": {"mean_surface_energy_J_per_m2": 1.18, "work_function_eV": [4.25, 4.15], "mean_tensile_surface_stress_averaged_over_directions_N_per_m": 1.6, "outer_atoms_move_out_from_slab_middle_A": [{"Zn": -0.11}, {"Zn": -0.34}]}, "ground_state": {"method": "r²SCAN", "program": "dft", "energy_above_hull_meV_per_atom": 0, "magnetic_order": "none"}, "notes_on_the_results": {"notes": ["Another cut of this face gives 1.1 J/m², as the mean of its two sides.", "Another cut of this face gives 1.16 J/m²."]}, "run_times": {"this_property": ["The learned potential PET-OMat, first guess at the structure, which DFT may not use (14 atoms): 9 s on 4 vCPUs (Intel Xeon).", "The learned potential PET-OMat, screening and relaxations of candidate slabs, 4 runs (at most 112 atoms): from 77 s (1 face) to 12 min (15 faces) on 16 vCPUs (AMD EPYC), summing to 18 min.", "r²SCAN relaxation in a fixed cell, 5 runs (cell with vacuum, 5 steps): from 40 s (42 atoms, 40 k-points) to 6.3 min (84 atoms, 18 k-points) on 16 vCPUs, summing to 13 min.", "r²SCAN single point, 10 runs: from 44 s (42 atoms, 81 k-points, cell with vacuum) to 7.2 min (84 atoms, 45 k-points, cell with vacuum) on 16 vCPUs, summing to 23 min.", "Together these used 14 vCPU-hours.", "These runs were for 5 cuts of its faces together."]}}